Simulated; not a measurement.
{"formula": "UBrF2", "space_group": "Cmcm", "property": "effective masses", "method": {"name": "r²SCAN+U without spin–orbit coupling or phonons, as the bare bands' conductivity masses, averaged over each edge's carriers at 300 K", "program": "The DFT code and BoltzTraP2 26.3.1"}, "notes": ["A carrier's mass is the harmonic mean over directions.", "The distance to the next band is the least at one k-point, among the states within 0.1 eV of the edge.", "A density-of-states mass is that of one band with both spins which would hold as many carriers.", "The moments are held in their order, which a real crystal may have lost at 300 K. Another order, even of nearly the same energy, can halve or double a heavy mass.", "These masses can depend strongly on the U, and with the same U two codes differed by a quarter in one of our tests. Real carriers in such a crystal may hop as small polarons, which are left out.", "In reality an actinide's 5f bands are much changed by spin–orbit coupling and by correlation, which are left out, so the figures for any edge that is made of them are only a rough guide.", "Coordinates of k are in the reciprocal axes of the conventional cell.", "The remaining notes are on the crystal's structure and ground state.", "The ground state's moments on uranium are the spins alone, without the orbital moments that spin–orbit coupling brings. The real moments on uranium, and their order, may be quite different, or they may vanish.", "In our tests on UO₂, CeO₂ and CeF₃, the gap in r²SCAN+U was about 1 to 3 eV too narrow (against the measured gaps in Chen and Kaltsoyannis, J. Phys. Chem. C 126, 11426, 2022; Lukens et al., Chemical Science, 2023; and Itoh et al., Journal of Luminescence, 2009).", "With spin–orbit coupling a gap in r²SCAN+U is usually too narrow, so it needn't be nearer the real one than the gap without.", "r²SCAN+U can choose the wrong magnetic order, or give one to a crystal that really has none."], "caution": "Some of these results are doubtful; see the notes after them.", "values": {"electron_mass_mₑ": 5.6, "electron_masses_by_direction_mₑ": {"along a": 3.4, "along b": 7.1, "along c": 9.8}, "electron_density_of_states_mass_mₑ": 3.7, "effective_density_of_conduction_states_at_300_K_per_cm3": 1.8e+20, "conduction_bottom_at": "Γ", "distance_to_the_next_conduction_band_of_its_spin_eV": 0.0, "distance_to_the_conduction_bottom_of_the_other_spin_eV": 0.78, "hole_mass_mₑ": 27, "hole_masses_by_direction_mₑ": {"along c": 25, "along b": 27, "along a": 29}, "hole_density_of_states_mass_mₑ": 21, "effective_density_of_valence_states_at_300_K_per_cm3": 2.5e+21, "valence_top_at": "near k = (0.5, 0, 0)", "distance_to_the_next_valence_band_of_its_spin_eV": 0.0, "distance_to_the_valence_top_of_the_other_spin_eV": 2.5}, "structure": {"cell": {"a": 4.02, "b": 10.934, "c": 7.226}, "sites": [["U", "4c", 0, 0.2239, 0.25], ["Br", "4c", 0, 0.946, 0.25], ["F", "8f", 0, 0.3158, 0.5655]], "relaxed_in": "r²SCAN+U (U = 1 eV on uranium)", "starting_structure": "a calculated one from the Alexandria database"}, "ground_state": {"method": "r²SCAN+U", "program": "dft", "energy_above_hull_meV_per_atom": 12, "magnetic_order": "ferromagnetic", "kind_of_order_is_decided_in_this_method": false}, "notes_on_the_results": {"notes": ["HSE06 puts the valence top at zone-boundary point k = (0, 1, 0), so the holes' masses may differ from these.", "The remaining notes are on the crystal's structure and ground state.", "The magnetic order is undecided, since the lowest states are too close to rank with confidence.", "The gap depends on the order: in r²SCAN+U and on the same k-points, another state, with opposed spins and no net moment, has a gap that is 0.09 eV wider."], "on_the_method": {"known_error": "We have no test on magnets or on bands as narrow as its electrons' and holes', whose masses depend strongly on the functional and the U, and whose real carriers often hop as small polarons."}}, "run_times": {"this_property": ["r²SCAN+U single point with band energies, 5 runs (8 atoms, 288 k-points, spin-polarised): from 26 s (bands at 43 k-points) to 60 s (bands at 320 k-points) on 16 vCPUs (Intel Xeon), summing to 3.7 min.", "r²SCAN+U single point with band energies (8 atoms, 288 k-points, bands at 1 k-point, spin-polarised): 97 s on 4 vCPUs (Intel Xeon).", "BoltzTraP2, band interpolation and Boltzmann transport (8 atoms, 12 bands, 309 irreducible k-points): 7 s on 4 vCPUs (AMD EPYC).", "Together these used 66 vCPU-minutes."]}}